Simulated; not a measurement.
{"formula": "CrTi2F9", "space_group": "C2", "property": "Bader charges", "method": {"name": "r²SCAN+U (U = 1 eV on Cr and 1.4 eV on Ti), with Bader's analysis of the density", "program": "our DFT code", "known_error": "In our tests on over 100 crystals, our DFT code's and VASP's mean charges of an element differed by 0.01 e in the median, and by about 0.3 e at most, in perchlorates, where our DFT code's match a calculation with all the electrons."}, "notes": ["A Bader charge is not an oxidation state: in a salt it's usually smaller, and in an alloy it also counts how the atoms share the space.", "Our own script averages the atoms' charges, and gives any maximum of the density on a bond between two like atoms of a non-metal or metalloid to those atoms.", "The remaining notes are on the crystal's structure and ground state.", "In our tests on five chlorides and bromides, the gap in r²SCAN with a U was up to 1.5 eV too narrow. We have tested no fluoride, whose gap may be several eV too narrow.", "r²SCAN+U can choose the wrong magnetic order, or give one to a crystal that really has none.", "With a U, an order of the d orbitals can distort a crystal far more than it really does."], "structure": {"cell": {"a": 9.56, "b": 5.506, "c": 6.759, "beta": 90.37}, "sites": [["Cr", "2a", 0, 0, 0], ["Ti", "4c", 0.1666, 0.5024, 0.3289], ["F", "2b", 0, 0.5088, 0.5], ["F", "4c", 0.0829, 0.2409, 0.1624], ["F", "4c", 0.0842, 0.7491, 0.1613], ["F", "4c", 0.1611, 0.997, 0.8375], ["F", "4c", 0.2499, 0.2683, 0.502]], "relaxed_in": "r²SCAN+U (U = 1 eV on Cr and 1.4 eV on Ti)", "starting_structure": "a calculated one, made by putting other elements into a structure from the Materials Project or the Crystallography Open Database and relaxing it with the learned potential PET-OMat"}, "values": {"mean_charges_e": {"Cr": 2.12, "Ti": 2.26, "F": -0.74}, "mean_basin_volumes_Å3": {"Cr": 7.5, "Ti": 8.0, "F": 15.5}}, "ground_state": {"method": "r²SCAN+U", "program": "our DFT code", "energy_above_hull_meV_per_atom": 13, "magnetic_order": "ferrimagnetic"}, "notes_on_the_results": {"notes": ["The basins leave out 9% of the cell, where the density is under 0.001 electrons per bohr³.", "The remaining notes are on the crystal's structure and ground state.", "The crystal's relaxation began in space group P-3m1 with 12 atoms in the primitive cell, and didn't keep that symmetry."]}, "run_times": {"this_property": ["Our DFT code, r²SCAN+U single point with Bader charges (12 atoms, 240 k-points, spin-polarised): 30 s on 16 vCPUs (AMD EPYC)."]}}